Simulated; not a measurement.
{"material": "amorphous SiO₂/largely crystalline HfO₂ with an oxide layer of 75% Nb and 25% Te", "family": "dipole layers between amorphous silica and largely crystalline hafnia", "design": {"dopant": "Te", "codopant": "Nb", "share": 75}, "added_cations_1e14_per_cm2": {"Nb": 5.44, "Te": 1.81}, "method": "Learned potentials made this structure. NEP89 quenched the two films, and PET-MAD relaxed them, and then, with every mass set to 25 u, melted the middle of the stack at 5000 K, held it at 3200 K for 4.5 ps, cooled it to 1400 K in 9 ps and then to 100 K, and relaxed it. r²SCAN at 500 eV (PAW, Γ point, dipole correction) then relaxed it for up to 12 steps, towards 0.12 eV/Å. Atoms tagged 0 stayed where the potentials put them, and those tagged 2 moved as one body. The undoped stacks' and crystalline oxides' values were calculated beforehand in the DFT code, with the same PAW files. A threshold shift is the vacuum step of a blank, which is the same stack with a layer of HfO₂, less this stack's.", "check_against_measurements": "This method missed its check: for six elements, differences between mean shifts were 0.32 V off, where 0.25 was allowed and predicting no change gives 0.44. That supports a large change's direction, and not its size. The other quantities are unchecked. No measured shift was compared for Nb. No measured shift was compared for Te.", "limits": "There is no silicon channel, gate metal or fixed charge, and the layer was put at the interface by hand. The potentials have no explicit long-range electrostatics. PET-MAD's energies favour large dipoles more than r²SCAN's do, so it probably exaggerates differences between layers. The slab's free faces can set its gap. The melt's height is fixed by an assumed volume for each oxide, which the added thickness mostly repeats.", "note": "This is one small glass. Its step scatters from glass to glass by 0.6 to 1.2 V, depending on the layer, so only the mean of many is a prediction. A state's shares are as the DFT code divides it among the atoms, and another division would give other shares.", "zero_of_the_shifts": "The blank only adds HfO₂ to HfO₂, which should shift nothing, yet its vacuum step lies 0.26 ± 0.05 V from that of the stack with no layer, for an unknown cause. So the zero of these shifts is unsure by about that much, and those from the blank were mostly more negative than the measured ones.", "threshold_shift_of_all_cells_V": {"mean": -0.487, "standard_error": 0.064, "cells": 126, "mean_from_the_stack_with_no_layer": -0.21}, "r2SCAN": {"vacuum_step_hafnia_less_silica_eV": -0.562, "slab_gap_eV": 3.072, "highest_filled_state_shares": {"Si": 0.0, "O": 0.92, "Hf": 0.05, "Te": 0.02, "Nb": 0.0}, "lowest_empty_state_shares": {"Si": 0.0, "O": 0.31, "Hf": 0.03, "Te": 0.08, "Nb": 0.58}, "threshold_shift_V": -0.843, "largest_force_left_eV_per_angstrom": 0.093, "dopants": {"Nb": {"effective_coordination_number": 4.84, "oxygen_bond_angstrom": 1.923, "share_of_its_oxygens_on_Si": 0.08, "share_of_its_oxygens_on_Hf": 0.65}, "Te": {"effective_coordination_number": 3.31, "oxygen_bond_angstrom": 1.939, "share_of_its_oxygens_on_Si": 0.0, "share_of_its_oxygens_on_Hf": 0.57}}, "Si_O_Si_bridges": 47, "oxygens_on_one_Si": 2, "O_O_bonds": 0}, "structure_from_the_learned_potentials": {"cell_angstrom": [10.5, 10.5, 30.0], "elements": "Si O Si O O Si Si O Si O O O O Si O Si O O O O Si O Si O O Si Si Si O O O O Si O O Si O O O Si O O O Si O Si O O O O O O O Si Si O O O O O O O Si Si Si O Si O O Si O O O Hf O O O Hf Hf O Hf O O O O O O O O O O Hf O O O Hf O O O Hf O O O O O Hf O O O Hf O Hf O Hf Hf O Hf O O O O O Hf Hf O Hf Hf O O O Hf O Hf Hf O O Hf O O O Hf O Hf Hf Te O O Nb O Nb O O O O O Nb O Nb O O O O O Nb O Te O O Nb O O", "tags": "000011000110111111111010000111101010110101001101010011001110000000001100122111212212122122211111112122112221221221221211122211112212211221222111111111111111111111111111111", "positions_angstrom": [[4.75, 7.036, 8.726], [2.42, 5.132, 5.98], [0.911, 1.338, 6.245], [9.968, 1.146, 5.476], [8.127, 0.614, 12.044], [7.266, 5.592, 9.42], [4.015, 5.354, 6.358], [6.361, 6.863, 8.936], [9.177, 10.267, 5.909], [10.296, 8.183, 9.995], [5.449, 0.892, 11.934], [8.077, 5.046, 8.079], [1.716, 3.715, 12.524], [4.117, 0.658, 11.026], [6.196, 4.517, 10.043], [0.243, 8.356, 11.559], [2.892, 4.325, 10.323], [9.852, 7.343, 12.428], [4.502, 0.792, 9.457], [2.203, 8.771, 9.343], [1.567, 4.65, 9.47], [4.184, 5.686, 7.967], [3.0, 8.389, 10.701], [8.884, 2.545, 8.191], [4.571, 6.675, 5.57], [6.017, 2.934, 6.333], [1.333, 4.062, 6.574], [6.887, 1.476, 11.48], [1.813, 7.913, 11.726], [4.535, 7.57, 14.298], [3.671, 9.663, 11.389], [9.097, 10.41, 7.549], [0.201, 3.641, 11.91], [2.568, 8.235, 5.589], [2.91, 1.707, 11.321], [8.727, 3.839, 7.218], [10.471, 9.888, 12.06], [6.993, 1.307, 9.86], [7.56, 3.459, 6.128], [8.838, 6.068, 12.221], [10.188, 4.301, 6.58], [6.999, 3.024, 11.959], [1.618, 2.688, 5.739], [0.97, 7.788, 8.942], [1.311, 6.22, 9.172], [9.664, 0.707, 11.546], [4.386, 8.223, 7.666], [10.258, 2.09, 12.141], [6.209, 0.022, 7.585], [9.79, 0.732, 9.957], [0.701, 8.116, 7.407], [10.209, 9.089, 5.389], [0.318, 4.008, 10.313], [2.99, 3.321, 11.591], [6.171, 10.5, 5.955], [0.667, 1.459, 7.845], [8.238, 6.0, 10.698], [4.489, 3.534, 12.087], [4.101, 7.299, 10.205], [5.818, 1.536, 5.494], [7.659, 10.104, 5.379], [1.819, 3.884, 8.095], [4.148, 8.184, 6.043], [5.887, 1.155, 8.694], [1.2, 8.951, 6.103], [4.926, 4.071, 5.94], [9.696, 1.158, 8.435], [5.078, 9.391, 5.454], [9.644, 4.687, 12.533], [5.892, 4.187, 11.614], [1.77, 10.483, 6.115], [5.759, 2.565, 7.904], [6.527, 7.682, 20.925], [4.311, 2.479, 24.197], [0.311, 9.482, 22.608], [4.184, 4.184, 20.92], [4.476, 3.254, 18.617], [5.385, 9.709, 20.53], [6.977, 7.729, 23.094], [7.061, 2.458, 19.105], [4.314, 5.978, 24.196], [3.168, 0.73, 24.619], [1.438, 0.698, 20.979], [5.61, 7.727, 24.566], [1.604, 2.705, 18.895], [0.313, 5.981, 22.608], [5.561, 9.481, 22.61], [3.938, 6.092, 19.182], [0.358, 4.229, 24.563], [8.087, 2.479, 22.805], [8.089, 5.979, 22.803], [8.609, 7.699, 15.094], [6.775, 0.77, 20.994], [9.945, 6.136, 15.464], [1.464, 4.221, 20.985], [8.0, 4.286, 18.843], [6.812, 9.479, 19.106], [9.427, 6.132, 18.692], [8.417, 4.229, 24.616], [0.05, 5.946, 20.514], [5.558, 2.48, 22.61], [3.169, 7.73, 24.618], [9.034, 1.156, 14.818], [4.364, 0.841, 20.202], [0.308, 2.478, 22.606], [9.563, 2.478, 24.193], [3.167, 4.23, 24.621], [5.413, 10.106, 15.853], [5.609, 4.228, 24.566], [9.565, 9.478, 24.197], [1.446, 7.702, 20.886], [9.562, 5.978, 24.194], [0.361, 0.73, 24.565], [0.448, 2.623, 17.246], [1.726, 4.229, 23.092], [2.839, 9.48, 22.806], [2.882, 4.283, 19.399], [5.561, 5.978, 22.609], [1.012, 7.502, 17.166], [9.358, 7.697, 20.689], [9.485, 4.135, 20.327], [8.419, 0.731, 24.621], [4.313, 9.479, 24.195], [6.976, 0.729, 23.095], [9.434, 9.534, 18.91], [0.262, 9.557, 20.55], [7.999, 7.769, 19.213], [9.687, 1.912, 18.708], [2.836, 2.48, 22.808], [2.84, 5.978, 22.806], [5.404, 2.522, 20.381], [5.609, 0.731, 24.568], [1.726, 0.728, 23.091], [5.506, 5.869, 20.507], [5.103, 4.718, 15.002], [8.088, 9.48, 22.812], [1.728, 7.729, 23.092], [3.846, 8.481, 20.087], [8.419, 7.726, 24.62], [0.36, 7.73, 24.564], [6.975, 4.229, 23.092], [0.921, 2.408, 15.261], [8.08, 0.705, 19.304], [0.238, 2.355, 20.472], [5.296, 3.307, 16.42], [6.826, 6.872, 15.691], [6.756, 4.294, 20.859], [4.045, 8.916, 15.661], [6.32, 2.123, 15.24], [0.146, 5.689, 17.085], [7.877, 6.458, 13.493], [0.458, 0.46, 16.743], [7.852, 0.451, 17.167], [1.403, 9.278, 18.801], [1.499, 4.446, 16.888], [2.636, 7.683, 18.972], [8.742, 8.069, 17.139], [10.464, 9.076, 17.264], [3.604, 8.158, 17.35], [5.91, 5.555, 12.432], [9.43, 0.68, 20.836], [6.78, 4.143, 17.09], [1.484, 5.93, 19.033], [7.306, 0.467, 15.476], [7.596, 9.347, 14.542], [0.394, 0.659, 14.761], [10.213, 9.042, 15.339], [6.899, 6.042, 18.987], [5.86, 6.232, 14.264], [9.494, 4.052, 17.332], [2.634, 9.819, 15.122]]}, "structure_after_r2SCAN": {"cell_angstrom": [10.5, 10.5, 30.0], "elements": "Si O Si O O Si Si O Si O O O O Si O Si O O O O Si O Si O O Si Si Si O O O O Si O O Si O O O Si O O O Si O Si O O O O O O O Si Si O O O O O O O Si Si Si O Si O O Si O O O Hf O O O Hf Hf O Hf O O O O O O O O O O Hf O O O Hf O O O Hf O O O O O Hf O O O Hf O Hf O Hf Hf O Hf O O O O O Hf Hf O Hf Hf O O O Hf O Hf Hf O O Hf O O O Hf O Hf Hf Te O O Nb O Nb O O O O O Nb O Nb O O O O O Nb O Te O O Nb O O", "tags": "000011000110111111111010000111101010110101001101010011001110000000001100122111212212122122211111112122112221221221221211122211112212211221222111111111111111111111111111111", "positions_angstrom": [[4.75, 7.036, 8.726], [2.42, 5.132, 5.98], [0.911, 1.338, 6.245], [9.968, 1.146, 5.476], [8.178, 0.614, 12.077], [7.285, 5.605, 9.43], [4.015, 5.354, 6.358], [6.361, 6.863, 8.936], [9.177, 10.267, 5.909], [10.301, 8.164, 9.996], [5.49, 0.882, 11.928], [8.077, 5.046, 8.079], [1.783, 3.756, 12.52], [4.15, 0.682, 11.03], [6.227, 4.561, 10.109], [0.287, 8.33, 11.548], [2.962, 4.357, 10.316], [9.979, 7.25, 12.414], [4.508, 0.793, 9.454], [2.2, 8.785, 9.332], [1.628, 4.659, 9.469], [4.184, 5.686, 7.967], [3.018, 8.416, 10.681], [8.884, 2.545, 8.191], [4.571, 6.675, 5.57], [6.017, 2.934, 6.333], [1.333, 4.062, 6.574], [6.933, 1.455, 11.478], [1.856, 7.905, 11.705], [5.062, 7.368, 14.628], [3.66, 9.697, 11.378], [9.097, 10.41, 7.549], [0.295, 3.584, 11.878], [2.568, 8.235, 5.589], [2.987, 1.765, 11.334], [8.727, 3.839, 7.218], [10.509, 9.847, 12.044], [7.007, 1.283, 9.855], [7.56, 3.459, 6.128], [8.948, 5.99, 12.176], [10.188, 4.301, 6.58], [7.058, 2.996, 11.95], [1.618, 2.688, 5.739], [0.97, 7.788, 8.942], [1.347, 6.226, 9.166], [9.718, 0.684, 11.562], [4.386, 8.223, 7.666], [10.388, 2.041, 12.095], [6.209, 0.022, 7.585], [9.776, 0.714, 9.958], [0.701, 8.116, 7.407], [10.209, 9.089, 5.389], [0.398, 3.98, 10.291], [3.07, 3.375, 11.606], [6.171, 10.5, 5.955], [0.667, 1.459, 7.845], [8.303, 6.02, 10.674], [4.55, 3.609, 12.131], [4.115, 7.324, 10.197], [5.818, 1.536, 5.494], [7.659, 10.104, 5.379], [1.819, 3.884, 8.095], [4.148, 8.184, 6.043], [5.887, 1.155, 8.694], [1.2, 8.951, 6.103], [4.926, 4.071, 5.94], [9.696, 1.158, 8.435], [5.078, 9.391, 5.454], [9.695, 4.59, 12.462], [5.987, 4.206, 11.691], [1.77, 10.483, 6.115], [5.759, 2.565, 7.904], [7.601, 7.292, 20.91], [5.262, 2.096, 24.15], [1.261, 9.099, 22.562], [5.106, 3.828, 20.872], [5.33, 2.775, 18.602], [6.342, 9.283, 20.5], [7.928, 7.346, 23.048], [7.956, 2.07, 19.093], [5.264, 5.594, 24.149], [4.118, 0.346, 24.572], [2.372, 0.316, 20.893], [6.561, 7.344, 24.52], [2.457, 2.398, 18.78], [1.264, 5.598, 22.562], [6.512, 9.098, 22.564], [4.888, 5.627, 18.984], [1.309, 3.845, 24.517], [9.038, 2.096, 22.759], [9.04, 5.596, 22.757], [9.256, 7.398, 15.09], [7.703, 0.354, 20.948], [10.496, 5.728, 15.294], [2.388, 3.822, 20.933], [8.845, 3.908, 18.829], [7.742, 9.075, 19.053], [10.338, 5.74, 18.643], [9.368, 3.846, 24.57], [0.976, 5.512, 20.46], [6.509, 2.097, 22.563], [4.12, 7.347, 24.571], [9.927, 0.778, 14.697], [5.295, 0.378, 20.158], [1.258, 2.095, 22.559], [10.513, 2.095, 24.147], [4.117, 3.846, 24.575], [6.219, 10.003, 15.918], [6.559, 3.845, 24.52], [10.516, 9.095, 24.15], [2.476, 7.363, 20.88], [10.513, 5.595, 24.147], [1.312, 0.347, 24.519], [1.265, 2.284, 17.16], [2.677, 3.846, 23.046], [3.79, 9.097, 22.76], [3.806, 3.891, 19.357], [6.512, 5.595, 22.562], [1.818, 7.06, 16.909], [10.385, 7.312, 20.637], [10.401, 3.755, 20.273], [9.37, 0.348, 24.574], [5.264, 9.096, 24.149], [7.927, 0.346, 23.049], [10.345, 9.149, 18.846], [1.178, 9.178, 20.495], [8.945, 7.378, 19.217], [10.582, 1.536, 18.668], [3.787, 2.097, 22.761], [3.791, 5.595, 22.76], [6.3, 2.112, 20.35], [6.56, 0.348, 24.521], [2.676, 0.345, 23.045], [6.39, 5.562, 20.45], [5.742, 4.391, 15.202], [9.039, 9.096, 22.766], [2.678, 7.346, 23.046], [5.02, 7.691, 20.356], [9.37, 7.343, 24.574], [1.311, 7.347, 24.518], [7.926, 3.846, 23.046], [1.836, 1.944, 15.22], [8.988, 0.319, 19.243], [1.161, 1.963, 20.41], [6.167, 2.863, 16.379], [7.442, 6.669, 15.832], [7.653, 3.946, 20.788], [4.848, 8.804, 15.935], [7.272, 1.903, 15.074], [0.83, 5.351, 16.882], [8.16, 6.296, 13.566], [1.206, 0.053, 16.704], [8.709, 0.152, 17.098], [2.277, 8.716, 18.749], [2.199, 4.146, 16.709], [3.632, 7.243, 19.169], [9.601, 7.655, 17.101], [11.342, 8.646, 17.196], [4.569, 8.041, 17.645], [6.14, 5.504, 12.593], [10.353, 0.288, 20.778], [7.58, 3.76, 17.096], [2.446, 5.602, 19.033], [8.184, 0.22, 15.396], [8.298, 9.065, 14.512], [1.276, 0.209, 14.728], [10.951, 8.661, 15.254], [7.795, 5.692, 18.945], [6.355, 6.015, 14.503], [10.261, 3.65, 17.254], [3.363, 9.645, 15.46]]}, "run_times": ["melt and quench of 2 cells with the learned potential PET-MAD, 64 runs (171 atoms): 3,088 to 7,959 s each on 4 vCPUs (AMD EPYC, Intel Xeon).", "r²SCAN relaxation, 128 runs (171 atoms): 127 to 1,144 s each on 16 vCPUs (AMD EPYC, Intel Xeon).", "HSE06 single point, 4 runs (171 atoms): 452 to 833 s each on 16 vCPUs (AMD EPYC, Intel Xeon)."]}